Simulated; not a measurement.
{"formula": "AsP3", "space_group": "Cm", "property": "Seebeck coefficient against doping and temperature", "of": {"carriers": "electrons"}, "method": {"name": "Boltzmann equation at a constant relaxation time, on r²SCAN's bands with spin–orbit coupling and without rVV10", "program": "The DFT code and BoltzTraP2 26.3.1", "known_error": "In our tests on 18 doped crystals with gaps under 1 eV in r²SCAN, it missed 76 measured coefficients by 24 μV/K in the median, and nine in ten by under 100."}, "notes": ["BoltzTraP2 interpolated the bands from 637 k-points that symmetry leaves distinct, and misses further points near the edges by about 1 meV.", "The undoped values hang on the gap, and the coefficient above all on the assumption that electrons and holes have the same relaxation time.", "Each mass is that of one parabolic band with as many electrons and the same conductivity or Seebeck coefficient. Those are of the electrons alone, and count the undoped crystal's own among them.", "The values without an axis are for grains of all orientations side by side. In so low a symmetry the axes are the conductivity's principal ones, which are found anew at each doping and temperature.", "While one sign of carrier conducts, the coefficient depends on how the relaxation time changes with energy, and not on its length. The second set of values has scattering in proportion to the density of states, which in doped crystals missed measurements by more, nearly always falling short, and sometimes had the wrong sign.", "The highest power factor is sought among the dopings of 10¹⁷ to 10²¹ per cm³ that give the coefficient the carriers' own sign, and leave the Fermi level within 0.5 eV of the gap.", "Doping only moves the Fermi level in the static crystal's bands, which is crude at 10²¹ per cm³. Phonon drag and polarons are left out, and whether the crystal can be so doped or so heated isn't calculated."], "caution": "Some of these results are doubtful; see the notes after them.", "values": {"net_doping_per_cm3": [1e+18, 1e+19, 1e+20, 1e+21], "seebeck_coefficient_microvolt_per_K": {"300 K": [-262, -299, -141, -43], "600 K": [-123, -177, -216, -81], "900 K": [-108, -125, -206, -114]}, "seebeck_coefficient_with_scattering_by_density_of_states_microvolt_per_K": {"300 K": [-243, -214, -83, -22], "600 K": [-69, -113, -146, -43], "900 K": [-30, -44, -124, -65]}, "seebeck_coefficient_by_axis_microvolt_per_K": {"best conducting": {"300 K": [-415, -302, -140, -44], "600 K": [149, -306, -223, -87], "900 K": [123, 107, -255, -124]}, "second": {"300 K": [-398, -308, -143, -42], "600 K": [-302, -119, -224, -76], "900 K": [-265, -268, -246, -104]}, "third": {"300 K": [74, -271, -140, -42], "600 K": [-300, -96, -181, -80], "900 K": [-253, -256, -53, -108]}}, "conductivity_over_relaxation_time_1e18_per_ohm_m_s": {"300 K": [0.23, 1.0, 9.9, 86], "600 K": [2.5, 2.8, 9.7, 83], "900 K": [7.3, 7.5, 12, 80]}, "conductivity_over_relaxation_time_by_axis_1e18_per_ohm_m_s": {"best conducting": {"300 K": [0.25, 1.4, 13, 110], "600 K": [3.0, 2.9, 13, 110], "900 K": [8.7, 8.4, 14, 110]}, "second": {"300 K": [0.22, 1.2, 12, 100], "600 K": [2.3, 2.7, 12, 100], "900 K": [6.9, 7.4, 13, 93]}, "third": {"300 K": [0.2, 0.53, 4.9, 42], "600 K": [2.2, 2.7, 5.0, 41], "900 K": [6.3, 6.7, 7.9, 39]}}, "undoped_seebeck_coefficient_microvolt_per_K": {"300 K": -144, "600 K": -115, "900 K": -106}, "undoped_seebeck_coefficient_with_scattering_by_density_of_states_microvolt_per_K": {"300 K": -173, "600 K": -63, "900 K": -28}, "undoped_seebeck_coefficient_by_axis_microvolt_per_K": {"best conducting": {"300 K": 238, "600 K": 155, "900 K": 124}, "second": {"300 K": -414, "600 K": -301, "900 K": -264}, "third": {"300 K": -410, "600 K": -299, "900 K": -253}}, "undoped_conductivity_over_relaxation_time_1e18_per_ohm_m_s": {"300 K": 0.19, "600 K": 2.5, "900 K": 7.3}, "undoped_conductivity_over_relaxation_time_by_axis_1e18_per_ohm_m_s": {"best conducting": {"300 K": 0.23, "600 K": 3.0, "900 K": 8.7}, "second": {"300 K": 0.17, "600 K": 2.3, "900 K": 6.8}, "third": {"300 K": 0.15, "600 K": 2.1, "900 K": 6.3}}, "undoped_carriers_of_each_sign_per_cm3": {"300 K": 1.2e+18, "600 K": 1.7e+19, "900 K": 5.2e+19}, "fermi_level_above_the_conduction_band_bottom_eV": {"300 K": [-0.06, -0.01, 0.08, 0.28], "600 K": [-0.07, -0.05, 0.04, 0.27], "900 K": [-0.08, -0.07, 0.0, 0.25]}, "conductivity_mass_in_electron_masses": {"300 K": [0.27, 0.28, 0.28, 0.33], "600 K": [0.29, 0.29, 0.3, 0.34], "900 K": [0.32, 0.32, 0.32, 0.35]}, "seebeck_mass_in_electron_masses": {"300 K": [1.1, 1.1, 1.2, 1.4], "600 K": [1.3, 1.3, 1.3, 1.4], "900 K": [1.3, 1.3, 1.4, 1.4]}, "highest_power_factor_over_relaxation_time_1e10_W_per_m_K2_s": {"300 K": 21, "600 K": 62, "900 K": 110}, "doping_at_that_power_factor_per_cm3": {"300 K": 2e+20, "600 K": 4e+20, "900 K": 7e+20}, "seebeck_coefficient_at_that_power_factor_microvolt_per_K": {"300 K": -102, "600 K": -125, "900 K": -134}, "gap_of_these_bands_eV": 0.16}, "structure": {"cell": {"a": 10.968, "b": 3.35, "c": 5.804, "beta": 121.92}, "sites": [["As", "2a", 0, 0, 0], ["P", "2a", 0.1423, 0, 0.8021], ["P", "2a", 0.5143, 0, 0.5098], ["P", "2a", 0.6437, 0, 0.3128]], "relaxed_in": "r²SCAN+rVV10", "starting_structure": "a calculated one from the Alexandria database"}, "ground_state": {"method": "r²SCAN+rVV10", "program": "dft", "energy_above_hull_meV_per_atom": 61, "magnetic_order": "none"}, "notes_on_the_results": {"notes": ["The undoped crystal's own electrons and holes change the coefficient by 10 μV/K or more up to 10¹⁸ per cm³ at 300 K, up to 10²⁰ at 600 K and up to 10²⁰ at 900 K, and the second set's often at heavier doping and lower temperature too. Those values hang on the gap, and on giving electrons and holes the same relaxation time. r²SCAN usually makes a gap too narrow. HSE06 gives these bands a gap of 0.55 eV.", "The bands have a gap of 0.16 eV, against a gap of 0.17 eV without spin–orbit coupling.", "Within 0.3 eV of their bottom, the conduction bands have minima at a point near k = (0.5, 0, 0.26) (2 valleys, in one spin–orbit branch), at a point near k = (0.6, 0.37, −0.36) (4 valleys, in one spin–orbit branch, 0.01 eV higher), at a point near k = (0.5, 0, 0.26) (2 valleys, in one spin–orbit branch, 0.02 eV higher), at a point near k = (0.6, 0.37, −0.36) (4 valleys, in one spin–orbit branch, 0.03 eV higher) and further off at other points. Here k is in the reciprocal axes of the conventional cell. Valleys with a barrier of under 15 meV between them count as one. Where the coupling parts the spins, a valley that is named for a point may lie beside it.", "The remaining notes are on the crystal's structure and ground state.", "In r²SCAN+rVV10, a gap as narrow as this crystal's is often half the real one, or less."]}, "run_times": {"this_property": ["r²SCAN single point, 2 runs (4 atoms): 5 s (108 k-points) and 9 s (432 k-points) on 4 vCPUs (AMD EPYC).", "r²SCAN single point with band energies, 5 runs (4 atoms, 270 k-points): from 7 s (bands at 20 k-points) to 16 s (bands at 387 k-points) on 4 vCPUs (AMD EPYC), summing to 47 s.", "r²SCAN+SOC single point with band energies, 3 runs (4 atoms, 225 k-points): from 8 s (bands at 119 k-points) to 16 s (bands at 295 k-points) on 16 vCPUs (AMD EPYC), summing to 37 s.", "BoltzTraP2, band interpolation and Boltzmann transport (4 atoms, 6 bands, 637 irreducible k-points): 9 s on 4 vCPUs (Intel Xeon).", "BoltzTraP2, band interpolation and search for valleys (4 atoms, 6 bands, 637 irreducible k-points): 7 s on 4 vCPUs (Intel Xeon).", "Together these used 15 vCPU-minutes."]}}